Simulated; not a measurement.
{"title": "The residual resistivity of Al3V (D022) with a long-range order of 0.00", "composition, at.%": {"Al": 75.0, "V": 25.0}, "the perfect crystal": "Al3V (D022), I4/mmm (139)", "series": ["The residual resistivity of Al3V (D022) as it loses its order", "The residual resistivity of aluminides with a long-range order of about 0"], "method": "The Kubo–Greenwood formula, summed by our own script on the levels and velocities of plane-wave PAW DFT in VASP 6.6.1, in PBEsol, r²SCAN and LDA, all on structures that PBEsol relaxed at 400 eV on 2×2×2 k-points. Each method has one self-consistent run on each cell, on 8 other inequivalent k-points, at 400 eV, with a Gaussian smearing of 0.1 eV and the PBE PAW datasets Al and V_pv. The moments are collinear and began parallel, but were free to turn over, and no other magnetic order was tried. Each spin's resistivity is fitted alone, and the two are combined in parallel, as if no spin flipped. PBEsol comes first, since r²SCAN tends to overestimate metals' moments. Since weak moments are easily lost, each run's charge first settled without spin, and moments of 1.2 μB on each V then had 20 steps of plain mixing, before Pulay's. The atoms' relaxation lacked that care, and may have had smaller moments or none. The perfect crystal was run without spin. A periodic cell conducts perfectly by itself, so each one's conductivity, as a mean over directions, was summed with an added scattering rate η of 0.1 to 0.5 eV (a Lorentzian's half width), and fitted to 1/(ρ + aη) + cη. The result is the cells' mean ρ, and the extrapolation is our own. The atoms are at rest, so it leaves out phonons, as well as grain boundaries, surfaces, spin–orbit coupling and localisation beyond the cell.", "structures found by": "Three supercells of different shapes each had 144 Al and 48 V sites. In each, 36 random atoms of each element swapped places. The long-range order is 1 less the shares of each element's sites that hold the other, so that 0 is random. Each cell was shaken and relaxed on the learned potential PET-MAD, and PBEsol then relaxed its atoms and its cell. The disorder is frozen in, and wasn't annealed. We didn't calculate whether the crystal would hold so much, or would hold it in this form, so a real film may instead have other defects, clusters or a second phase.", "our tests": "We compared about 680 of our results with about 3 defects for each 100 sites, in PBEsol, with the dilute limit by another method and program, which they needn't match exactly. In hosts with ample carriers, about 530 defects with no spin gave a median of 0.99 times that limit, with four fifths between 0.78 and 1.22 times, and all between 0.3 and 2.5. Another 70 weak scatterers, whose limit is under 5 µΩ·cm, gave 0.8 to 2.3 times, and 34 that were run with spin 0.2 to 1.9. In semimetals and other hosts with few carriers, 46 gave 0.1 to 3.3 times. That leaves out the cases that we call unresolved and ten whose guests lay in another place, and no larger amount was compared. The functionals share these errors, so their spread is no bound on them.", "lab check": "This method narrowly passed its lab check on crystals. r²SCAN (or PBEsol, for three with moments) was off by a factor of 1.32 on average, where our limit for passing is 1.35, against the measured residual resistivities of 21 crystals with 2 to 26% of vacancies or solutes. It gave 0.6 to 1.3 times the measured value, but 3.5 times for one nitride whose perfect crystal is unstable. It put in the right order all ten pairs that differ only in amount, and whose measured values differ by over 20%. None had interstitials or exchanged atoms, and none was of NiAl, TiN, Ru, Mo, Rh or Ir.", "doubts": ["Its moments began parallel, and its electrons' spins never flip. Unaligned moments or spin–orbit coupling could raise the value. r²SCAN tends to overestimate metals' moments.", "Some of these results are doubtful; see the notes after them."], "results": {"PBEsol": {"the residual resistivity, in µΩ·cm": 136, "the same from each cell alone, µΩ·cm": [133, 138, 138], "the same from η of 0.2 to 0.6 eV, µΩ·cm": 135, "the same for each spin alone, along the starting moments and against them, as a mean over the cells with spin, µΩ·cm": [270, 270], "states at the Fermi level, per eV and atom": 0.61, "the perfect crystal's states there": 0.21, "energy over the perfect crystal, eV per atom": 0.19, "mean and largest size of an atom's moment, μB": [0.0, 0.23], "each cell's net moment and the sum of its atoms' moments' sizes, μB": [[0.1, 0.3]]}, "r²SCAN": {"the residual resistivity, in µΩ·cm": 144, "the same from each cell alone, µΩ·cm": [142, 143, 147], "the same from η of 0.2 to 0.6 eV, µΩ·cm": 142, "the same for each spin alone, along the starting moments and against them, as a mean over the cells with spin, µΩ·cm": [300, 280], "states at the Fermi level, per eV and atom": 0.52, "the perfect crystal's states there": 0.18, "energy over the perfect crystal, eV per atom": 0.214, "mean and largest size of an atom's moment, μB": [0.11, 1.46], "each cell's net moment and the sum of its atoms' moments' sizes, μB": [[10.4, 23.7], [5.7, 16.0], [6.4, 23.4]]}, "LDA": {"the residual resistivity, in µΩ·cm": 136, "the same from each cell alone, µΩ·cm": [133, 137, 138], "the same from η of 0.2 to 0.6 eV, µΩ·cm": 135, "the same for each spin alone, along the starting moments and against them, as a mean over the cells with spin, µΩ·cm": [270, 270], "states at the Fermi level, per eV and atom": 0.62, "the perfect crystal's states there": 0.21, "energy over the perfect crystal, eV per atom": 0.197, "mean and largest size of an atom's moment, μB": [0.0, 0.01], "each cell's net moment and the sum of its atoms' moments' sizes, μB": [[0.0, 0.0], [0.0, 0.0], [0.0, 0.0]]}}, "the methods' range, as % of their mean": 6, "each element's rough share of the states at the Fermi level within the atoms' spheres, in PBEsol, %": {"Al": 14, "V": 86}, "the relaxed cells, in PBEsol": {"density, g/cm³": 3.68, "the perfect crystal's density, g/cm³": 3.8, "swelling over the perfect crystal with as many sites, % by volume (unsure by 0.5 points or more)": 3.3, "the largest principal strain of any cell against the perfect crystal, at equal volumes, % (unsure by up to 2 points)": 6.4, "rms move of the atoms from their sites, Å": 0.11, "shortest and typical distance from an atom of the first element to the nearest of the second, Å": {"V–V": [2.48, 2.61], "V–Al": [2.56, 2.65], "Al–Al": [2.59, 2.69]}}, "the first cell": {"vectors, Å": [[7.772, -7.795, 7.816], [-11.711, -3.906, 7.86], [-3.886, -11.701, -7.825]], "atoms, Å": [["Al", -11.68, -15.67, 3.93], ["Al", -9.68, -15.65, 1.97], ["Al", -11.63, -13.62, 2.06], ["Al", -11.77, -15.56, 0.0], ["Al", -7.85, -17.57, 5.87], ["Al", -9.75, -15.66, 5.81], ["Al", -5.93, -15.56, 2.01], ["Al", -5.99, -13.69, 0.02], ["Al", -3.99, -13.68, -1.88], ["Al", -5.86, -13.68, -3.88], ["Al", 3.9, -15.6, 3.86], ["Al", -5.94, -19.52, 9.79], ["Al", 3.89, -13.7, 1.88], ["Al", -5.91, -17.63, 7.75], ["Al", -3.94, -17.68, 5.88], ["Al", -5.88, -15.52, 5.85], ["Al", -5.88, -17.58, 4.0], ["Al", -3.92, -15.53, 3.97], ["Al", -1.91, -15.63, 1.99], ["Al", -3.95, -13.61, 2.03], ["Al", -3.92, -15.61, 0.05], ["Al", -1.93, -13.65, -0.02], ["Al", -1.87, -11.65, -1.93], ["Al", -1.96, -13.69, -3.88], ["Al", -1.92, -15.71, 5.88], ["Al", -1.94, -17.63, 3.92], ["Al", 0.03, -15.65, 3.92], ["Al", 1.96, -15.63, 1.84], ["Al", 0.03, -13.58, 1.93], ["Al", 0.08, -15.59, -0.01], ["Al", -9.73, -11.74, 2.01], ["Al", -11.64, -9.82, 1.95], ["Al", -11.63, -11.78, -0.01], ["Al", -9.66, -13.58, 7.83], ["Al", -7.79, -13.62, 5.79], ["Al", -9.75, -11.75, 5.75], ["Al", -7.78, -11.74, 3.85], ["Al", -5.89, -11.73, 1.97], ["Al", -7.81, -9.73, 2.04], ["Al", -7.83, -11.75, 0.01], ["Al", -3.9, -9.78, -1.82], ["Al", -5.82, -7.83, -1.82], ["Al", -5.81, -9.79, -3.87], ["Al", 3.95, -11.67, 3.8], ["Al", -5.87, -15.57, 9.76], ["Al", -7.81, -15.58, 7.85], ["Al", -5.96, -13.49, 7.86], ["Al", -3.91, -13.54, 5.88], ["Al", -5.9, -11.63, 5.85], ["Al", -2.02, -11.63, 1.9], ["Al", -4.0, -9.79, 1.87], ["Al", -3.93, -11.7, -0.03], ["Al", 0.02, -9.65, -2.11], ["Al", -1.95, -7.78, -1.97], ["Al", -1.97, -9.73, -4.0], ["Al", -3.94, -15.55, 11.77], ["Al", -9.63, -7.78, 1.99], ["Al", -3.81, -13.62, 9.79], ["Al", -3.84, -15.65, 7.8], ["Al", -1.9, -13.53, 7.82], ["Al", -0.02, -13.51, 5.9], ["Al", -1.94, -13.53, 3.95], ["Al", 0.04, -11.62, 3.92], ["Al", 2.02, -11.65, 1.89], ["Al", -0.01, -9.73, 1.96], ["Al", 0.04, -11.63, -0.1], ["Al", -5.83, -5.86, 0.13], ["Al", -3.86, -5.9, -1.94], ["Al", 2.04, -11.63, 5.79], ["Al", 1.95, -13.68, 3.93], ["Al", -9.78, -9.68, 7.87], ["Al", -7.84, -9.72, 5.83], ["Al", -9.79, -9.65, 4.01], ["Al", -5.91, -7.87, 1.97], ["Al", -0.05, -15.6, 7.84], ["Al", 3.9, -7.78, 3.88], ["Al", -5.98, -11.62, 9.74], ["Al", -5.9, -9.8, 7.8], ["Al", -5.93, -7.87, 5.9], ["Al", -3.94, -7.92, 4.02], ["Al", -2.03, -7.87, 1.97], ["Al", -3.9, -5.83, 1.98], ["Al", -2.01, -5.81, 0.1], ["Al", -11.71, -9.71, 5.89], ["Al", 5.8, -11.71, 5.81], ["Al", -1.92, -1.93, 0.06], ["Al", -11.68, -5.85, 5.92], ["Al", -5.92, -13.54, 11.69], ["Al", -3.88, -11.77, 11.77], ["Al", -3.86, -9.76, 9.91], ["Al", -3.85, -11.65, 7.89], ["Al", -1.93, -9.77, 7.92], ["Al", 0.03, -9.76, 5.81], ["Al", -2.05, -9.8, 3.98], ["Al", -0.04, -7.84, 3.93], ["Al", 2.0, -7.78, 1.98], ["Al", -0.07, -5.82, 2.0], ["Al", -0.01, -7.78, 0.03], ["Al", -7.86, -3.97, 3.98], ["Al", 0.0, -11.63, 7.91], ["Al", 1.92, -9.74, 7.95], ["Al", 3.93, -9.68, 5.82], ["Al", 1.95, -7.83, 5.8], ["Al", -7.83, -5.91, 5.99], ["Al", -11.71, -19.45, 3.87], ["Al", -5.88, -7.8, 9.79], ["Al", -11.74, -17.64, 1.91], ["Al", -3.99, -5.87, 5.94], ["Al", -5.83, -3.93, 5.95], ["Al", -5.9, -5.88, 3.89], ["Al", -3.92, -2.05, 2.03], ["Al", 3.85, -11.67, 7.88], ["Al", 2.04, -17.61, -0.05], ["Al", -7.89, -21.44, 5.83], ["Al", -9.76, -19.35, 5.83], ["Al", -5.88, -9.74, 11.75], ["Al", -1.97, -7.82, 9.86], ["Al", -7.85, -17.59, 1.95], ["Al", -4.0, -7.83, 7.75], ["Al", -2.04, -5.88, 7.81], ["Al", -0.08, -5.91, 5.87], ["Al", -5.97, -15.63, -1.91], ["Al", -2.07, -5.84, 3.99], ["Al", -0.02, -3.88, 3.89], ["Al", -0.01, -3.79, 0.05], ["Al", -6.09, -21.44, 7.83], ["Al", -11.72, -13.65, -1.89], ["Al", -1.94, -9.75, 11.79], ["Al", -2.01, -19.46, 2.04], ["Al", -3.98, -17.55, 2.02], ["Al", -0.07, -7.85, 7.85], ["Al", -1.91, -17.59, 0.04], ["Al", 3.96, -5.92, 5.83], ["Al", -1.9, -15.6, -1.92], ["Al", 1.97, -5.76, 3.83], ["Al", -7.7, -11.66, -3.86], ["Al", -5.78, -11.7, -5.85], ["Al", 3.96, -7.8, 7.84], ["Al", -7.83, -13.69, -1.93], ["Al", -9.72, -11.7, -1.94], ["Al", 1.87, -9.77, 11.74], ["Al", -3.94, -11.7, -3.86], ["Al", -13.72, -15.59, 1.96], ["Al", -11.68, -3.99, 7.86], ["V", 1.9, -13.6, -0.04], ["V", -9.76, -17.48, 3.83], ["V", -7.77, -15.68, 3.91], ["V", -7.81, -13.72, 2.01], ["V", -7.86, -15.6, 0.03], ["V", -5.86, -11.66, -1.88], ["V", -7.88, -19.47, 7.77], ["V", 0.01, -13.64, -1.91], ["V", -9.65, -9.82, 0.0], ["V", -7.69, -9.78, -1.95], ["V", -11.81, -11.58, 3.92], ["V", -9.56, -13.83, 3.81], ["V", -6.02, -9.85, -0.07], ["V", -7.83, -13.54, 9.79], ["V", -5.89, -13.58, 3.88], ["V", -3.92, -11.69, 3.95], ["V", -1.92, -9.66, -0.02], ["V", -2.01, -11.55, 5.89], ["V", -9.8, -7.7, 6.02], ["V", -7.86, -7.72, 3.99], ["V", -7.79, -5.82, 2.0], ["V", -7.85, -9.72, 9.73], ["V", -7.96, -11.55, 7.84], ["V", -3.89, -9.81, 5.89], ["V", -5.8, -9.85, 3.9], ["V", -3.79, -7.86, 0.01], ["V", -13.58, -9.77, 3.92], ["V", 5.93, -7.86, 5.85], ["V", -1.84, -11.78, 9.93], ["V", -2.03, -7.96, 5.91], ["V", -5.89, -3.93, 2.05], ["V", -0.03, -9.74, 9.91], ["V", 2.05, -9.77, 3.76], ["V", -9.69, -5.85, 7.85], ["V", -2.07, -11.75, 13.7], ["V", -9.71, -5.98, 4.03], ["V", -7.84, -7.92, 7.85], ["V", -5.94, -5.81, 7.9], ["V", -4.02, -3.94, 3.93], ["V", -1.92, -3.85, 1.98], ["V", -7.76, -19.42, 4.0], ["V", 1.83, -3.87, 1.88], ["V", 0.07, -1.91, 2.0], ["V", -5.97, -19.63, 5.91], ["V", -4.01, -19.53, 3.9], ["V", 0.1, -17.57, 1.98], ["V", -9.66, -13.79, 0.15], ["V", 3.8, -17.54, 1.96]]}, "notes_on_the_results": {"doubts": ["A cell changed its shape by 6%, which a film's surroundings might not allow."]}, "run_times": ["relaxations with the learned potential PET-MAD, and not DFT, 4 runs (192 atoms): 24 to 35 s each on 4 vCPUs (AMD EPYC, Intel Xeon).", "PBEsol test for moments, in VASP, 4 runs (192 atoms): 645 to 1,362 s each on 32 vCPUs (AMD EPYC, Intel Xeon).", "PBEsol relaxation, in VASP, 4 runs (192 atoms): 453 to 6,397 s each on 32 vCPUs (AMD EPYC).", "r²SCAN single point with optical matrix elements, in VASP, 6 runs (192 atoms): 1,862 to 23,350 s each on 32 vCPUs (AMD EPYC, Intel Xeon).", "PBEsol single point with optical matrix elements, in VASP, 6 runs (192 atoms): 1,176 to 6,579 s each on 32 vCPUs (AMD EPYC, Intel Xeon).", "LDA single point with optical matrix elements, in VASP, 6 runs (192 atoms): 1,288 to 3,366 s each on 32 vCPUs (AMD EPYC)."]}